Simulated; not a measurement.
{"formula": "Rb2AgAs3Se6", "space_group": "P2_1/c", "property": "point defect", "of": {"defect": "Rb on Ag's site"}, "method": {"name": "r²SCAN+rVV10 supercell at one k-point, searched from several starting structures in PBEsol, corrected for its size, and set against HSE06's band edges", "program": "VASP 6.6.1, with our DFT code for the band edges and the permittivity, and pydefect 0.10.1 for the correction"}, "notes": ["Charges from +2 to −2 were calculated, in a supercell of 96 atoms whose images lie 14.9 Å apart. There, at one mean-value k-point, away from Γ, VASP relaxed 16 defect structures with PBEsol, and then, with r²SCAN+rVV10, the best at each charge that the defect held. A relaxation stops, often at its first step in the second functional, once it is predicted to gain under 4 meV more in the first or 8 meV in the second, and that gain is counted. One that runs out of steps may have up to 50 meV left. The size correction (after Kumagai and Oba) uses a static permittivity of 8.1 to 10.9 by axis.", "An electron that might trap itself beside it wasn't sought. This Rb has its usual valence at a charge of 0, so at −2 the last electrons may be trapped on the host's atoms beside it. Only the nearest neighbours are listed, so longer bonds may be left out.", "The remaining notes are on the crystal's structure and ground state.", "r²SCAN+rVV10 puts Cu's and Ag's filled d levels too high, so such a compound's gap is typically 0.6 to 1.1 eV too narrow, and can close."], "caution": "Some of these results are doubtful; see the notes after them.", "structure": {"cell": {"a": 12.712, "b": 7.702, "c": 18.233, "beta": 128.44}, "sites": [["Rb", "4e", 0.0799, 0.1105, 0.2328], ["Rb", "4e", 0.2763, 0.6299, 0.6104], ["Ag", "4e", 0.0285, 0.0057, 0.425], ["As", "4e", 0.2811, 0.0905, 0.6541], ["As", "4e", 0.3399, 0.5442, 0.3684], ["As", "4e", 0.3898, 0.1613, 0.5065], ["Se", "4e", 0.0858, 0.2358, 0.0505], ["Se", "4e", 0.1578, 0.6783, 0.231], ["Se", "4e", 0.2241, 0.1051, 0.9182], ["Se", "4e", 0.2531, 0.5832, 0.9567], ["Se", "4e", 0.3855, 0.2113, 0.8086], ["Se", "4e", 0.4567, 0.2354, 0.6606]], "relaxed_in": "r²SCAN+rVV10", "starting_structure": "a measured one from the Crystallography Open Database"}, "values": {"stable_charges": null, "transition_levels": null, "formation_energy_with_fermi_level_at_valence_band_top_eV": null, "formation_energy_with_fermi_level_in_mid_gap_eV": null}, "ground_state": {"method": "r²SCAN+rVV10", "program": "our DFT code", "energy_above_hull_meV_per_atom": 0, "magnetic_order": "none"}, "notes_on_the_results": {"notes": ["The band edges are HSE06's, by our DFT code, 2.1 eV apart. Aligned by the mean electrostatic potential, HSE06's valence-band top lies 0.30 eV below r²SCAN+rVV10's, and its conduction-band bottom 0.27 eV above r²SCAN+rVV10's, whose gap is 1.57 eV with the supercell's settings. Unless it is said below, a deep level stays put while those edges move, so its depth changes by that edge's shift.", "The defect's levels aren't settled, since the search for a trapped hole found only one that has at most a quarter of its orbital on any one atom, and whose depth this method can't give.", "What follows is what came out all the same, and none of it is settled. As the Fermi level rises through the gap, the defect's charge goes from 0 to −2. (0/−2) lies 1.69 eV above the valence-band top and 0.45 eV below the conduction-band bottom. It takes more than one electron at once (negative U), and there the charge −1 lies 0.47 eV higher.", "At a charge of 0, it has 5 Se at 3.16 to 3.48 Å, 2 As at 3.62 to 3.79 Å, 1 Rb at 3.73 Å and 1 Ag at 3.76 Å, where Ag had 4 Se at 2.63 to 2.77 Å, 1 Ag at 3.24 Å and 2 As at 3.33 to 3.39 Å, and lies 0.5 Å off the site, and 2 Se atoms have moved 0.6 to 0.8 Å away from the defect's site. At a charge of −2, it has 5 Se at 3.15 to 3.50 Å, 2 As at 3.50 to 3.56 Å, 1 Ag at 3.65 Å and 1 Rb at 3.70 Å, where Ag had 4 Se at 2.63 to 2.77 Å, 1 Ag at 3.24 Å and 1 As at 3.39 Å, and lies 0.5 Å off the site, and one Se atom has moved 1.0 Å away from the defect's site.", "Formation energy, not settled: 1.06 eV with the Fermi level in mid-gap (1.06 eV at the valence-band top and 0.16 eV at the conduction-band bottom), under the conditions of growth that favour the defect most, with chemical potentials, counted from the elements at 0 K, of −2.14 eV for Rb and −0.06 eV for Ag, in equilibrium with solid RbAsSe₂ from the Materials Project. Under the conditions that favour it least, it costs 0.32 eV more.", "At a charge of −2 the defect can capture a hole from the valence-band top, which frees 1.22 eV. Its luminescence isn't settled, since its levels aren't, so these numbers are only for information. The atoms then move, by 10.1 amu^½ Å in mass-weighted distance, and give 0.37 eV to phonons, so the emission peaks at 0.85 eV. Of that relaxation, 0.06 eV is the correction for the cell's size, mostly for the ions' polarisation beyond it. The motion and its forces are only those within the cell. By the forces that set off that motion, the phonons' mean energy is 12 meV, and so the Huang–Rhys factor is 32. That makes the band 0.16 eV wide at half its height in the cold, and 0.33 eV at 300 K. The two states' parabolas cross 0.48 eV up, which is the classical barrier to capture without light. Any error in HSE06's gap passes into these energies. This capture is at the level (−1/−2), 1.22 eV above the valence-band top and 0.92 eV below the conduction-band bottom. That isn't among the levels above, since the state at a charge of −1 misses being stable by 0.47 eV where it comes nearest. In that state, with one unpaired electron and 54% of the atoms' spin on two As and one Se, it has 5 Se at 3.15 to 3.51 Å, 3 As at 3.57 to 3.82 Å, 1 Ag at 3.68 Å and 1 Rb at 3.71 Å, where Ag had 4 Se at 2.63 to 2.77 Å, 1 Ag at 3.24 Å and 2 As at 3.33 to 3.39 Å, and lies 0.5 Å off the site, and one Se atom has moved 0.9 Å away from the defect's site.", "These further numbers aren't settled. At a charge of +1 the search for a trapped hole found one that is bound by 0.17 eV, but only 15% of it lies on its leading atom. The distortion that traps the hole costs 0.15 eV, so that its light would peak at 1.82 eV."], "on_the_method": {"known_error": "This sort of defect wasn't checked systematically, but donors' levels deeper than 0.1 eV were 0.4 eV from measured ones on average, and anion vacancies' 0.6 eV; formation energies were 0.5 eV off for Schottky and Frenkel pairs, nearly all in halides, and a like calculation of neutral oxygen vacancies was 0.8 eV off."}}, "run_times": {"this_property": ["Our DFT code, r²SCAN single point, 2 runs (48 atoms): 16 s (12 k-points) and 36 s (32 k-points) on 16 vCPUs (Intel Xeon).", "Our DFT code, r²SCAN single point with band energies, 4 runs (48 atoms): from 36 s (18 k-points, bands at 4 k-points) to 1.9 min (12 k-points, bands at 43 k-points) on 16 vCPUs, summing to 4.4 min.", "Our DFT code, HSE06 single point with band energies (48 atoms, 4 k-points, bands at 3 k-points): 3.0 h on 32 vCPUs (Intel Xeon).", "Our DFT code, r²SCAN DFPT Γ-point phonons, permittivity and Born charges with their ground state (48 atoms, 12 k-points, further k-points of its own for the field's response): 9.8 min on 16 vCPUs (Intel Xeon).", "pydefect, finite-size charge corrections, 24 runs: 1 to 3 s each on 4 vCPUs, summing to 56 s.", "Its runs, timed or not, include those on the perfect crystal, and any on an element, but not those behind its hull of competing phases."]}}